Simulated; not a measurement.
{"formula": "AgCuCdSnSe4", "space_group": "I-4", "property": "point defect", "of": {"defect": "Cu vacancy"}, "method": {"name": "HSE06 supercell at one k-point, with the atoms held where r²SCAN+rVV10 left them after a search in PBEsol, and corrected for its size", "program": "VASP 6.6.1, with our DFT code for the band gap and the permittivities, and pydefect 0.10.1 for the correction", "known_error": "This sort of defect wasn't checked systematically, but donors' levels deeper than 0.1 eV were 0.3 eV from measured ones on average, and anion vacancies' 0.5 eV; those tests had no host whose gap r²SCAN closes."}, "notes": ["Charges from +1 to −1 were calculated, in a supercell of 48 atoms whose images lie 11.0 Å apart. There, at one mean-value k-point, away from Γ, VASP relaxed six defect structures with PBEsol, and then, with r²SCAN+rVV10, the best at each charge that the defect held. A relaxation stops, often at its first step in the second functional, once it is predicted to gain under 4 meV more in the first or 8 meV in the second, and that gain is counted. One that runs out of steps may have up to 50 meV left. The size correction (after Kumagai and Oba) uses a static permittivity of 12.7 to 14.7 by axis, from our DFT code's perturbation theory with r²SCAN. That functional gives this crystal next to no gap, so the permittivity is a rough one, from a coarse k-mesh that avoids the points of high symmetry.", "A shallow level's depth isn't the hybrid's own, since the model takes its mass and permittivity from the study in r²SCAN.", "The values leave out spin–orbit coupling.", "The remaining notes are on the crystal's structure and ground state.", "r²SCAN+rVV10 puts Cu's and Ag's filled d levels too high, so such a compound's gap is typically 0.6 to 1.1 eV too narrow, and can close."], "caution": "Some of these results are doubtful; see the notes after them.", "structure": {"cell": {"a": 5.824, "c": 12.162}, "sites": [["Ag", "2a", 0, 0, 0], ["Cu", "2c", 0, 0.5, 0.25], ["Cd", "2b", 0, 0, 0.5], ["Sn", "2d", 0, 0.5, 0.75], ["Se", "8g", 0.2362, 0.2599, 0.1341]], "relaxed_in": "r²SCAN+rVV10", "starting_structure": "a calculated one from the Open Quantum Materials Database"}, "values": {"host_band_gap_eV": 0.61, "stable_charges": [0, -1], "transition_levels": [{"charges": "0/-1", "above_valence_band_eV": 0.03, "below_conduction_band_eV": 0.58, "kind": "shallow acceptor"}]}, "ground_state": {"method": "r²SCAN+rVV10", "program": "our DFT code", "energy_above_hull_meV_per_atom": 24, "magnetic_order": "none"}, "notes_on_the_results": {"notes": ["VASP then ran HSE06 on two of the defect's structures and on the perfect cell, with the atoms held. Those are the states that were stable in r²SCAN or might become so, and the hybrid hasn't tested any other charge. The valence-band top is the perfect cell's highest level, moved by r²SCAN's step from its k-point to the true top, and the gap of 0.6 eV is HSE06's by our DFT code.", "As the Fermi level rises through the gap, the defect's charge goes from 0 to −1. (0/−1) is shallow: no deeper state of its hole was found, and a hydrogen-like model with a calculated band mass of 0.4 free-electron masses binds it by roughly 0.028 eV. No positive state was found to be stable in the gap.", "Counting from the valence-band top, the study from r²SCAN+rVV10's energies, in the same gap, has (0/−1) shallow, about 0.028 eV from the valence-band top by a hydrogen-like model.", "At a charge of −1, its 4 nearest Se (at first 2.42 Å away) move about 0.1 Å inwards.", "In HSE06 some of the charge is in a band at a charge of 0, so that state is left out.", "These further numbers aren't settled. A state at a charge of 0 isn't counted, since some of the charge is in a band. If it is counted, then by HSE06's own states, at 0 and −1, (0/−1) lies 0.01 eV inside the valence band. The energy of so spread a hole depends on the cell. At its one k-point, the perfect crystal's highest filled level lies 0.21 eV below the valence-band top, and the hole gains up to 0.11 eV by exchange with itself.", "With so narrow a gap in r²SCAN the bands are far from parabolic, so the band mass is rough, and so is a shallow level's depth.", "In r²SCAN+rVV10 the crystal's bands meet or nearly do, so its step to the valence-band top is rough."]}, "run_times": {"this_property": ["Our DFT code, r²SCAN single point, 2 runs (8 atoms): 13 s (4×4×4 k-mesh) and 39 s (432 k-points) on 4 vCPUs (AMD EPYC).", "Our DFT code, r²SCAN single point with band energies, 2 runs (8 atoms, 245 k-points): 19 s (bands at 150 k-points) and 34 s (bands at 542 k-points) on 16 vCPUs (AMD EPYC).", "Our DFT code, r²SCAN single point with band energies, 2 runs (8 atoms): 13 s (5×5×5 k-mesh, bands at 4 k-points) and 25 s (245 k-points, bands at 3 k-points) on 4 vCPUs (AMD EPYC).", "Our DFT code, HSE06 single point, 2 runs (8 atoms, 75 k-points): 51 to 62 s each on 16 vCPUs (AMD EPYC).", "Our DFT code, HSE06 single point with band energies (8 atoms, 75 k-points, bands at 3 k-points): 1.8 min on 16 vCPUs (AMD EPYC).", "Our DFT code, r²SCAN DFPT permittivity and Born charges with their ground state (8 atoms, 4×4×4 k-mesh): 3.4 min on 16 vCPUs (AMD EPYC).", "Our DFT code, r²SCAN DFPT Γ-point phonons with their ground state (8 atoms, 4×4×4 k-mesh): 12 min on 16 vCPUs (AMD EPYC).", "pydefect, finite-size charge corrections, 6 runs: 2 to 3 s each on 4 vCPUs (AMD EPYC), summing to 14 s.", "Its runs, timed or not, include those on the perfect crystal, and the semilocal search for the defect's structures."]}}